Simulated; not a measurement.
{"formula": "Li2ZrS3", "space_group": "C2/m", "property": "refractive index and optical absorption", "method": {"name": "r²SCAN by independent particles, moved to HSE06's gap, without excitons, local fields, phonons or spin–orbit coupling", "program": "dft", "known_error": "In our tests on 54 crystals with direct gaps over 1.2 eV, it missed the refractive index measured below the gap by 3% on average, while Abbe numbers were about a quarter too high, and absorption near the edge was often only half the measured."}, "notes": ["The onsets share the error of HSE06's gap. In our tests on 150 semiconductors to which it gave 1 to 4 eV, HSE06 missed the measured gap by 0.3 eV on average, and was up to about 1 eV too narrow in ionic ones.", "Coordinates of k are in the reciprocal axes of the conventional cell.", "The remaining notes are on the crystal's structure and ground state.", "The gap in r²SCAN is typically 20 to 30% too narrow, by our tests."], "values": {"refractive_index_at_long_wavelengths": 2.57, "electronic_permittivity": 6.62, "refractive_index_at_589_nm": 2.82, "refractive_index_at_589_nm_by_polarisation": {"perpendicular to the ab plane": 2.67, "along b": 2.88, "along a": 2.89}, "birefringence_at_long_wavelengths": 0.139, "birefringence_at_589_nm": 0.213, "abbe_number": null, "onset_of_direct_absorption_at_1_per_μm_eV": 2.96, "onset_above_band_gap_eV": 0.65, "onset_of_direct_absorption_at_10_per_μm_eV": 3.12, "direct_absorption_at_589_nm_per_μm": 0, "efficiency_of_an_ideal_solar_cell_0.5_μm_thick_by_direct_absorption_percent": 4.7}, "structure": {"cell": {"a": 6.421, "b": 11.113, "c": 6.435, "beta": 109.55}, "sites": [["Li", "2a", 0, 0, 0], ["Li", "2d", 0, 0.5, 0.5], ["Li", "4g", 0, 0.3335, 0], ["Zr", "4h", 0, 0.167, 0.5], ["S", "4i", 0.2352, 0, 0.7443], ["S", "8j", 0.2466, 0.1726, 0.2588]], "relaxed_in": "r²SCAN", "starting_structure": "a calculated one, made by putting other elements into a structure from the Materials Project or the Crystallography Open Database and relaxing it with the learned potential PET-OMat"}, "ground_state": {"method": "r²SCAN", "program": "dft", "energy_above_hull_meV_per_atom": 0, "magnetic_order": "none"}, "notes_on_the_results": {"notes": ["Every transition is moved up by 0.52 eV, which makes the least direct gap 2.36 eV, as in HSE06. The band gap in HSE06 is 2.32 eV, and without phonons nothing is absorbed between the two.", "The transition across r²SCAN's least direct gap, at the zone-boundary point k = (0, 1, 0), is forbidden or nearly so: its Kane energy 2|p|²/m is under 0.01 eV. The first transition at that point whose mean Kane energy is 1 eV or more lies 1.28 eV higher.", "Direct absorption that is under 1 per μm, but can still matter in a thick piece, begins at the least direct gap of 2.36 eV.", "The polarisations' onsets lie close together: their spread, from where one reaches 1 per μm to where all do, is 0.06 eV.", "Up to 9 eV, the mean ε₂, smoothed by 0.1 eV, has peaks of 11 at 3.8 eV and 8.7 at 6.5 eV.", "The mean index rises by 0.2565 from 656 to 486 nm, for an Abbe number of 7.1, which doesn't count, since the crystal absorbs at or near those wavelengths.", "Sunlight (AM1.5G) offers 8.7 mA/cm² above the band gap of 2.32 eV, of which a film 500 nm thick on a mirror, with no reflection at its front, absorbs 2.6. With only the radiative loss of a perfect absorber with that gap, a film's efficiency would be 4.7%."]}, "run_times": {"this_property": ["HSE06 single point with band energies (12 atoms, 36 k-points, bands at 4 k-points): 11 s on 16 vCPUs (Intel Xeon).", "r²SCAN single point with independent-particle optics (12 atoms, 84 k-points, 90 bands, k·p interpolation between the k-points): 52 s on 4 vCPUs (Intel Xeon).", "r²SCAN single point with independent-particle optics (12 atoms, 84 k-points, 1 k-point for the optics, 29 empty bands): 16 s on 4 vCPUs (Intel Xeon).", "Together these used 7.5 vCPU-minutes."]}}